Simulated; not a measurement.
{"fragment": "Ru(EtCp)2", "formula": "RuC14H18", "covered_by": "CO*, 12 in the cell, or 7.5 a nm²", "abbreviations": {"EtCp": "ethylcyclopentadienyl, C7H9"}, "face": "Ru(0001)", "about": "Part of a network of reactions for the thermal atomic layer deposition of Ru on itself. The slab was cut from the crystal at rev-vdW-DF2's lattice (a = 2.711, c = 4.276 Å), and is 6.4 Å thick, with its lowest 50% of atoms held. In rev-vdW-DF2's tests of this slab with Cl, CO and an adatom, a finer k-mesh than the energies' moved an energy of adsorption by up to 0.01 eV (0.5%), a wider cell (where the site was the same) by 0.01 eV (0.6%), and more held layers by 0.07 eV (3.3%), where the percentages are of those energies' mean size.", "method": "Plane-wave PAW DFT in our DFT code. rev-vdW-DF2 made the structures and vibrations, from starts that learned potentials proposed, and r²SCAN+rVV10, optB88-vdW and RPBE are single points on those structures. optB88-vdW is close kin to rev-vdW-DF2, so their agreement shows little. RPBE has no dispersion, so it binds large fragments too weakly, to the slab and to each other. A star marks what is adsorbed. Energies are electronic, with no zero-point energy unless they say so. PET-MAD ran with D3 dispersion. The slab is Ru100, with its lowest 50 atoms held, in a cell of 1.59 nm² by 27.5 Å, with a dipole correction. Its k-mesh is 2×2 shifted for structures and 3×3 shifted for energies, which are extrapolated from a Gaussian smearing of 0.2 eV. Each energy had a search for lower electronic states. rev-vdW-DF2's also tested for a magnet, and the other methods have spin only where it found one. In a bond or a structure the slab's atoms are marked (s) and the layer's (l), and z is from the slab's highest atom under the layer alone. Atoms count as bonded within 1.22 times the sum of their covalent radii plus 0.1 Å, and hollows of different stacking aren't told apart. Wavenumbers are with the slab held still, so by the reduced mass the stretch of a bond to one of its atoms is too low, by up to about half where that atom is much the lighter. The layer is held still too, so the stretch of a heavy atom's bond to one of its light atoms can be several times too low. The layer's copies are spectators, and whatever the equation names is added to them. Every structure has that same count, which stay whole on the slab but are arranged anew, and its energy is taken against the layer alone, as its own search arranged it, which needn't be the lowest way. What is added can squeeze the spectators into the rest of a small cell, which can cost more than on a wide face at this coverage. Only a metal atom that is added, bare or in a complex, may bond to spectators, and not if one of its ligands is their like. Any other bond to one counts as another species, and so as another step. Whether such a layer would form, or last at a process's temperature, isn't tested here.", "the_layer_alone_in_rev-vdW-DF2": {"copies_by_their_bonds": {"C to 1 Ru": 9, "C to 3 Ru": 3}}, "known_errors": ["Against 9 binding energies of H, O and small molecules on Ru, Rh and Ir, derived from measurements, the mean absolute error was 0.33 eV (29% of the mean size) in rev-vdW-DF2, 0.49 (43%) in r²SCAN+rVV10, 0.33 (29%) in optB88-vdW and 0.29 (25%) in RPBE. In rev-vdW-DF2, all of them were too strong. RPBE's error is mostly that of NH₃ and two alkanes, which it binds too weakly or not at all. In rev-vdW-DF2, 7 differences between them of over 0.2 eV (0.61 on average) were 25% off, and 100% had the right sign. So rev-vdW-DF2 missed our pass mark (0.2 eV and 25%, with differences under 50% off and 85% right in sign). Trends between faces are barely tested. No measured case had a halogen, a precursor or a large ligand, or was on Mo or a compound.", "In all 26 whole reactions that were checked against tabulated enthalpies (of metal halides, carbonyls and RuO₄), all four methods put the way from the gaseous precursor to the film too far uphill, by a mean 1.6 to 1.9 eV a molecule (47% to 57% of the mean size). Their spread doesn't show this error, and how it's shared among the steps is unknown.", "That check is of clean faces. Among spectators only two values were checked, water's binding among O on Ru and CO's barrier to burning among O on Rh (with 0.44 of a layer, against the measured 0.5), and the mean absolute error was 0.18 eV (20% of the mean size) in rev-vdW-DF2, 0.33 (37%) in r²SCAN+rVV10, 0.18 (21%) in optB88-vdW and 0.27 (30%) in RPBE. These are too few for a pass.", "A lower arrangement may exist. A fragment that is no step's reactant has seldom had such a start.", "Of 161 random states and tops on covered faces, a search twice as long from another seed found one lower by over 0.1 eV for 29 (18%), by 1.12 eV at most, and only a higher one for 25. It found one for 1 of the 2 that had none.", "In 14 random cases with no spin in the narrower cells, VASP's r²SCAN+rVV10 gave the saddles' heights over their two ends within 0.008 eV of this program's on average (1.0% of their mean size), and 0.04 eV at worst."], "search": "The learned potential PET-MAD relaxed 56 starts, and then 32 changes to the lowest. The starts brought the free molecule down onto the layer or into a hole in it, or took its poses from the clean face, so a lower form may lie behind a barrier. Another learned potential relaxed the lowest again. DFT relaxed 5 of the proposed structures.", "reaction": "Ru(EtCp)2(g) → Ru(EtCp)2*", "its_energy_eV": {"covered": {"rev-vdW-DF2": -1.91, "r²SCAN+rVV10": -2.22, "optB88-vdW": -1.85, "RPBE": 1.56, "range": "3.78 eV, 201% of their mean size (0.37 eV without RPBE)", "signs": "differ, but only by RPBE's"}, "clean": {"rev-vdW-DF2": -1.45, "r²SCAN+rVV10": -1.83, "optB88-vdW": -1.45, "RPBE": 0.58}}, "rise_from_the_clean_face_eV": {"rev-vdW-DF2": -0.46, "r²SCAN+rVV10": -0.39, "optB88-vdW": -0.39, "RPBE": 0.98, "range": "1.44 eV, 259% of their mean size (0.07 eV without RPBE)", "signs": "differ, but only by RPBE's"}, "in_rev-vdW-DF2": {"bonded": "C to 1 Ru (×3)", "bonded_on_the_clean_face": "C to 1 Ru (×3); H to 1 Ru", "bonds_to_the_slab_Å": {"C26–Ru(s)": [2.37], "C28–Ru(s)": [2.29], "C30–Ru(s)": [2.48]}, "own_bonds_Å": {"C2–C6": 1.53, "Ru1–C9": 2.2, "C6–C9": 1.5, "Ru1–C10": 2.17, "C9–C10": 1.44, "Ru1–C12": 2.17, "C10–C12": 1.44, "Ru1–C14": 2.19, "C12–C14": 1.43, "Ru1–C16": 2.19, "C9–C16": 1.44, "C14–C16": 1.43, "C18–C22": 1.52, "Ru1–C25": 2.22, "C22–C25": 1.49, "Ru1–C26": 2.2, "C25–C26": 1.45, "Ru1–C28": 2.19, "C26–C28": 1.49, "C28–H29": 1.14, "Ru1–C30": 2.2, "C28–C30": 1.48, "Ru1–C32": 2.19, "C25–C32": 1.43, "C30–C32": 1.45}, "bader_charge_e": 0.41, "bader_charges_e": {"Ru1": 0.67, "C2": 0.04, "C6": 0.07, "C9": -0.07, "C10": -0.11, "C12": -0.1, "C14": -0.09, "C16": -0.1, "C18": 0.03, "C22": 0.07, "C25": -0.07, "C26": -0.22, "C28": -0.28, "C30": -0.2, "C32": -0.1}, "work_function_eV": {"the_layer_alone": 6.45, "with_it": 5.12}, "wavenumbers_cm-1": "39 42 49 70 76 82 101 108 116 126 137 174 183 227 252 258 278 339 367 383 407 414 423 439 462 522 547 580 591 609 621 733 742 748 767 778 814 826 837 844 870 876 880 891 910 917 939 971 975 1012 1025 1035 1042 1044 1045 1046 1059 1137 1165 1194 1206 1213 1230 1249 1281 1295 1301 1334 1348 1358 1362 1369 1381 1384 1421 1423 1436 1439 1444 1452 1457 2557 2776 2892 2913 2951 2977 2986 2989 3016 3030 3030 3083 3115 3127 3135 3146 3153 3155", "to_the_nearest_spectators_Å": ["H31–O(l) 2.37", "H33–O(l) 2.51", "H7–O(l) 2.52"], "structure_Å": "Ru1 0.00 0.00 4.02; C2 -1.49 -3.20 5.62; H3 -0.76 -3.28 4.80; H4 -2.17 -4.05 5.53; H5 -0.95 -3.29 6.57; C6 -2.27 -1.89 5.53; H7 -2.89 -1.87 4.62; H8 -2.98 -1.83 6.38; C9 -1.43 -0.65 5.57; C10 -0.11 -0.51 6.13; H11 0.47 -1.31 6.58; C12 0.30 0.86 5.99; H13 1.25 1.28 6.33; C14 -0.76 1.58 5.34; H15 -0.75 2.63 5.06; C16 -1.81 0.65 5.08; H17 -2.74 0.88 4.56; C18 3.41 1.88 3.60; H19 4.44 2.14 3.88; H20 3.17 2.47 2.69; H21 2.73 2.20 4.40; C22 3.28 0.39 3.31; H23 3.65 -0.22 4.16; H24 3.96 0.12 2.47; C25 1.92 -0.06 2.91; C26 0.97 0.78 2.20; H27 0.96 1.87 2.24; C28 -0.21 -0.05 1.84; H29 -1.27 0.39 1.88; C30 0.07 -1.41 2.35; H31 -0.66 -2.21 2.46; C32 1.36 -1.38 3.00; H33 1.86 -2.23 3.45; Ru(s) 1.42 0.50 -0.10; Ru(s) -1.27 0.44 -0.14; Ru(s) 0.08 -1.86 -0.09; O(l) -2.60 -3.58 2.54; O(l) 4.20 -2.59 2.61; O(l) -4.11 -1.06 2.57"}, "run_times": ["a search for a fragment's layers with the learned potential PET-MAD (162 atoms): 6,387 s on 16 vCPUs (Intel Xeon).", "anneals by molecular dynamics, and relaxations with a learned potential, and not DFT (124 atoms): 108 s on one shared H100.", "relaxations with a learned potential, and not DFT, 2 runs (124 to 157 atoms): 2 to 3 s each on one shared H100.", "rev-vdW-DF2 relaxation of a slab in our DFT code, 9 runs (124 to 157 atoms): 232 to 3,254 s each on 16 vCPUs (AMD EPYC, Intel Xeon).", "rev-vdW-DF2 single point on a slab in our DFT code, with a search for lower electronic states, 3 runs (124 atoms): 91 to 3,045 s each on 16 vCPUs (AMD EPYC, Intel Xeon).", "a search for a fragment's poses with the learned potential PET-MAD (133 atoms): 593 s on 16 vCPUs (AMD EPYC).", "a search for a fragment's poses among spectators with the learned potential PET-MAD (157 atoms): 829 s on 16 vCPUs (AMD EPYC).", "r²SCAN+rVV10 single point on a slab in our DFT code, with a search for lower electronic states, 2 runs (124 to 157 atoms): 902 to 1,275 s each on 16 vCPUs (Intel Xeon).", "optB88-vdW single point on a slab in our DFT code, with a search for lower electronic states, 2 runs (124 to 157 atoms): 153 to 215 s each on 16 vCPUs (AMD EPYC, Intel Xeon).", "RPBE single point on a slab in our DFT code, with a search for lower electronic states, 2 runs (124 to 157 atoms): 116 to 228 s each on 16 vCPUs (AMD EPYC, Intel Xeon).", "a run of our DFT code that needed more memory (157 atoms): 819 s on 16 vCPUs (Intel Xeon).", "rev-vdW-DF2 single point on a slab in our DFT code, with a search for lower electronic states (157 atoms): 431 s on 32 vCPUs (AMD EPYC).", "rev-vdW-DF2 force constants of an adsorbate by finite differences in our DFT code, 6 runs (157 atoms): 1,354 to 4,739 s each on 16 vCPUs (AMD EPYC, Intel Xeon)."]}